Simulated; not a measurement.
{"formula": "Ba3In2Si4", "space_group": "C2/m", "property": "electric field gradients and quadrupole couplings", "method": {"name": "r²SCAN", "program": "dft", "known_error": "In our tests on 74 crystals, 83 quadrupole couplings of various elements lay typically 10% from the measured ones, and within 25% four times in five, though small ones can be far off."}, "notes": ["The gradients are for atoms at rest. Vzz is the tensor's principal value of largest size. A coupling is the size of eQVzz/h, for the isotope's tabulated quadrupole moment Q (Stone, IAEA, INDC(NDS)-0833, 2021). A site's number counts its element's sites in the structure's order.", "Spin–orbit coupling is left out, which can move the gradients at and beside In. In our tests it moved some heavy elements' by next to nothing, and Bi's in Bi₂Se₃ by over half."], "caution": "Some of these results are doubtful; see the notes after them.", "structure": {"cell": {"a": 13.265, "b": 4.385, "c": 9.276, "beta": 110.1}, "sites": [["Ba", "2a", 0, 0, 0], ["Ba", "4i", 0.3999, 0, 0.3204], ["In", "4i", 0.2996, 0, 0.6689], ["Si", "4i", 0.1117, 0, 0.3977], ["Si", "4i", 0.2792, 0, 0.9569]], "relaxed_in": "r²SCAN", "starting_structure": "a guess, made by putting other elements into a structure that a learned potential had relaxed, and scaling its cell"}, "values": {"sites": {"Ba1": {"Vzz_1e21_V_per_m2": -2.7, "asymmetry": 0.85, "isotope": "137Ba", "quadrupole_coupling_size_MHz": 15.4, "highest_NQR_line_MHz": 8.58}, "Ba2": {"Vzz_1e21_V_per_m2": -6.92, "asymmetry": 0.87, "isotope": "137Ba", "quadrupole_coupling_size_MHz": 39.5, "highest_NQR_line_MHz": 22.1}, "In": {"Vzz_1e21_V_per_m2": 8.42, "asymmetry": 0.9, "Vzz_axis": "at 84° to its shortest bond (to Si)", "isotope": "115In", "quadrupole_coupling_size_MHz": 157, "highest_NQR_line_MHz": 24.4}, "Si1": {"Vzz_1e21_V_per_m2": -0.69, "asymmetry": 0.74}, "Si2": {"Vzz_1e21_V_per_m2": -4.14, "asymmetry": 0.56}}}, "ground_state": {"method": "r²SCAN", "program": "dft", "energy_above_hull_meV_per_atom": 102, "magnetic_order": "none"}, "notes_on_the_results": {"notes": ["By Löwdin's projections, In's p orbital along the axis of Vzz holds 0.60 electrons, and the two across it 0.69 each on average. These counts move charge from anions to cations, so they compare only between sites with like neighbours, and to about 0.03 electron. In our tests an imbalance of under 0.2 electron followed the gradient poorly.", "At Ba1, Ba2, Si1 and Si2, a coarser mesh of k-points may change the gradient by up to a quarter, or by 0.04 × 10²¹ V/m² where it is small.", "Where the asymmetry is near 1, Vzz's sign and axis say little."]}, "run_times": {"this_property": ["r²SCAN single point with electric field gradients, 2 runs (9 atoms): 13 s (800 k-points) and 29 s (1,920 k-points) on 16 vCPUs (AMD EPYC).", "r²SCAN single point (9 atoms, 400 k-points): 12 s on 16 vCPUs (AMD EPYC).", "Together these used 14 vCPU-minutes."]}}